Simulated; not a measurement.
{"formula": "LaScF6", "space_group": "Fm-3m", "property": "effective masses", "method": {"name": "r²SCAN without spin–orbit coupling or phonons, as the bare bands' conductivity masses, averaged over each edge's carriers at 300 K", "program": "The DFT code and BoltzTraP2 26.3.1"}, "notes": ["The distance to the next band is the least at one k-point, among the states within 0.1 eV of the edge.", "The remaining notes are on the crystal's structure and ground state.", "The gap of a halide in r²SCAN is typically 25 to 35% too narrow, by our tests."], "caution": "Some of these results are doubtful; see the notes after them.", "structure": {"cell": {"a": 8.708}, "sites": [["La", "4a", 0, 0, 0], ["Sc", "4b", 0.5, 0.5, 0.5], ["F", "24e", 0.2682, 0, 0]], "relaxed_in": "r²SCAN", "starting_structure": "a calculated one from the Alexandria database"}, "values": {"electron_mass_mₑ": 45, "electron_density_of_states_mass_mₑ": 43, "effective_density_of_conduction_states_at_300_K_per_cm3": 7.2e+21, "conduction_bottom_at": "Γ", "distance_to_the_next_conduction_band_eV": 0.0, "hole_mass_mₑ": 6.7, "hole_density_of_states_mass_mₑ": 24, "effective_density_of_valence_states_at_300_K_per_cm3": 3e+21, "valence_top_at": "Γ", "distance_to_the_next_valence_band_eV": 0.0}, "ground_state": {"method": "r²SCAN", "program": "dft", "energy_above_hull_meV_per_atom": 98, "magnetic_order": "none"}, "notes_on_the_results": {"notes": ["Three bands meet at the valence top, to within 5 meV.", "With spin–orbit coupling the conduction bottom is at L, so the electrons' masses may differ from these."], "on_the_method": {"known_error": "We have no test on bands as narrow as its electrons' and holes', whose masses depend strongly on the functional, and whose real carriers often hop as small polarons."}}, "run_times": {"this_property": ["r²SCAN single point with band energies, 4 runs (8 atoms, 4×4×4 k-mesh): from 5 s (bands at 1 k-point) to 10 s (bands at 112 k-points) on 4 vCPUs (AMD EPYC), summing to 30 s.", "r²SCAN single point with band energies, 2 runs (8 atoms, 4×4×4 k-mesh, bands at 320 k-points): 10 to 11 s each on 16 vCPUs (AMD EPYC).", "BoltzTraP2, band interpolation and Boltzmann transport (8 atoms, 20 bands, 157 irreducible k-points): 13 s on 4 vCPUs (AMD EPYC).", "Together these used 8.5 vCPU-minutes."]}}